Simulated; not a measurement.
{"formula": "Cu2HgSiTe3S", "space_group": "Cm", "property": "point defect", "of": {"defect": "interstitial H"}, "method": {"name": "HSE06 supercell at one k-point, with the atoms held where r²SCAN+rVV10 left them after a search in PBEsol, and corrected for its size", "program": "VASP 6.6.1, with our DFT code for the band gap and the permittivities, our DFT code for the step to the valence-band top, and pydefect 0.10.1 for the correction", "known_error": "Hydrogen's levels were 0.09 eV from measured ones on average in eight semiconductors. Any check of this hybrid's levels against measurement, here or in the notes, used r²SCAN's step from the supercell's highest filled level to the valence-band top. None was repeated with the hybrid's own step, which is used here. That step is calculated in our DFT code, and is taken to be the same in VASP."}, "notes": ["Charges from +1 to −1 were calculated, in a supercell of 48 atoms whose images lie 11.0 Å apart. There, at one mean-value k-point, away from Γ, VASP relaxed twelve defect structures with PBEsol, and then, with r²SCAN+rVV10, the best at each charge that the defect held. A relaxation stops, often at its first step in the second functional, once it is predicted to gain under 4 meV more in the first or 8 meV in the second, and that gain is counted. One that runs out of steps may have up to 50 meV left. The size correction (after Kumagai and Oba) uses a static permittivity of 12.1 to 16.6 by axis, from our DFT code's perturbation theory with r²SCAN. That functional gives this crystal a direct gap of only 0.38 eV, so the permittivity is a rough one, from a coarse k-mesh that avoids the points of high symmetry.", "Only its likeliest places were calculated, so a lower one may have been missed. Only the nearest neighbours are listed, so longer bonds may be left out.", "The remaining notes are on the crystal's structure and ground state.", "r²SCAN+rVV10 puts Cu's and Ag's filled d levels too high, so such a compound's gap is typically 0.6 to 1.1 eV too narrow, and can close."], "structure": {"cell": {"a": 8.411, "b": 8.466, "c": 7.002, "beta": 125.91}, "sites": [["Cu", "4b", 0, 0.2233, 0], ["Hg", "2a", 0.5018, 0, 0.4775], ["Si", "2a", 0.0093, 0, 0.455], ["Te", "2a", 0.6353, 0, 0.1895], ["Te", "4b", 0.1296, 0.2261, 0.7465], ["S", "2a", 0.0992, 0, 0.2227]], "relaxed_in": "r²SCAN+rVV10", "starting_structure": "a calculated one from the Open Quantum Materials Database"}, "values": {"host_band_gap_eV": 0.79, "stable_charges": [1, -1], "transition_levels": [{"charges": "+1/-1", "above_valence_band_eV": 0.52, "below_conduction_band_eV": 0.26}]}, "ground_state": {"method": "r²SCAN+rVV10", "program": "our DFT code", "energy_above_hull_meV_per_atom": 45, "magnetic_order": "none"}, "notes_on_the_results": {"notes": ["VASP then ran HSE06 on two of the defect's structures and on the perfect cell, with the atoms held. Those are the states that were stable in r²SCAN or might become so, and the hybrid hasn't tested any other charge. The valence-band top is the perfect cell's highest level, moved by HSE06's own step from its k-point to the true top, and the gap of 0.8 eV is HSE06's by our DFT code. These values leave out spin–orbit coupling, which narrows the ground state's gap by 0.06 eV. The step from the perfect cell's highest filled level to the valence-band top is 0.44 eV, by two HSE06 runs in our DFT code on r²SCAN+rVV10's structures: the perfect supercell at its one k-point, and the crystal's own cell on a k-mesh. Having only one k-point shifts that level, usually downwards through the exact exchange, and counting the step from it cancels that error.", "As the Fermi level rises through the gap, the defect's charge goes from +1 to −1. (+1/−1) lies 0.52 eV above the valence-band top and 0.26 eV below the conduction-band bottom. It takes more than one electron at once (negative U), and there the charge 0 lies 0.25 eV higher by a hydrogen-like estimate.", "Counting from the valence-band top, the study from r²SCAN+rVV10's energies, in the same gap, has (+1/−1) at 0.45 eV.", "At a charge of +1, it has 1 S at 1.37 Å, and one Hg atom has moved 0.9 Å away from it. At a charge of −1, it has 1 Si at 1.46 Å, and one Si atom has moved 0.7 Å towards it."]}, "run_times": {"this_property": ["Our DFT code, r²SCAN single point, 2 runs (8 atoms): 10 s (48 k-points) and 29 s (200 k-points) on 4 vCPUs (AMD EPYC).", "Our DFT code, r²SCAN single point with band energies (8 atoms, 120 k-points, bands at 172 k-points): 16 s on 16 vCPUs (AMD EPYC).", "Our DFT code, r²SCAN single point with band energies (8 atoms, 120 k-points, bands at 10 k-points): 18 s on 4 vCPUs (AMD EPYC).", "Our DFT code, HSE06 single point with band energies, 2 runs (8 atoms, 75 k-points): 2.0 min (bands at 2 k-points) and 2.6 min (bands at 5 k-points) on 16 vCPUs (AMD EPYC).", "Our DFT code, HSE06 single point (8 atoms, 75 k-points): 38 s on 16 vCPUs (AMD EPYC).", "Our DFT code, r²SCAN single point with band energies (8 atoms, 100 k-points, bands at 4 k-points): 21 s on 4 vCPUs (Intel Xeon Platinum 8488C).", "Our DFT code, r²SCAN DFPT permittivity and Born charges with their ground state (8 atoms, 45 k-points): 9.5 min on 4 vCPUs (Intel Xeon 6975P-C).", "Our DFT code, r²SCAN DFPT Γ-point phonons with their ground state (8 atoms, 45 k-points): 36 min on 4 vCPUs (AMD EPYC 9R45).", "pydefect, finite-size charge corrections, 14 runs: 2 to 3 s each on 4 vCPUs, summing to 29 s.", "Our DFT code, HSE06 single point of the perfect supercell for the step to the valence-band top (48 atoms, 1 k-point): 34 s on 16 vCPUs (Intel Xeon).", "Our DFT code, HSE06 single point with band edges for the step to the valence-band top (8 atoms, 125 k-points): 43 s on 16 vCPUs (Intel Xeon).", "Its runs, timed or not, include those on the perfect crystal, and the semilocal search for the defect's structures."]}}